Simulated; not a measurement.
{"formula": "Al9Si2O16(BO3)", "space_group": "Cm", "property": "Pockels effect", "method": {"name": "r²SCAN perturbation theory for χ⁽²⁾, the Raman tensors, the Born charges and the vibrations at Γ, in a clamped cell at 0 K and at low optical frequency", "program": "The DFT code for χ⁽²⁾, the Raman tensors and the refractive indices for the vibrations, the Born charges and the clamped permittivity for the crystal's structure, with our own scripts for combining those by Veithen, Gonze and Ghosez's formula", "known_error": "In our tests on ten bulk crystals with gaps over 1.5 eV in r²SCAN, a main entry was typically 16% from the measured one and 0.6 to 1.3 times it, but three or four times off against films of AlN and GaN, and other entries were rougher."}, "notes": ["r is in Voigt's notation, with x along a, y along b and z normal to both. Symmetry gives the entries that aren't listed, and all change sign in the inverted crystal.", "Each largest value is over all polarisations of the light and directions of the field. The field's sense, which isn't given, is the one that makes r positive, and its parts' signs follow that.", "A field E changes the refractive index n by −n³rE/2.", "The electrons' and the ions' parts are given for the six largest entries only.", "The remaining notes are on the crystal's structure and ground state.", "The gap in r²SCAN is typically 20 to 30% too narrow, by our tests."], "values": {"largest_r_pm_per_V": 0.57, "largest_n3r_pm_per_V": 2.53, "largest_n3r_over_the_permittivity_along_the_field_pm_per_V": 0.34, "of_the_largest_r": {"light_polarised": "at θ = 41° from z and φ = 0° from x", "field": "at θ = 41° from z and φ = 0° from x", "electrons_part_pm_per_V": 0.03, "ions_part_pm_per_V": 0.54, "clamped_permittivity_along_the_field": 7.35, "vibrations_that_give_most": [{"frequency_cm-1": 250, "part_pm_per_V": 0.33, "kinetic_energy": "62% on O and 33% on Al"}, {"frequency_cm-1": 170, "part_pm_per_V": 0.23, "kinetic_energy": "68% on O and 26% on Al"}, {"frequency_cm-1": 431, "part_pm_per_V": -0.16, "kinetic_energy": "72% on O and 24% on Al"}]}, "r_pm_per_V": {"r11": -0.41, "r33": -0.39, "r31": -0.21, "r62": -0.17, "r42": -0.17, "r13": -0.15, "r53": -0.14, "r21": -0.14, "r51": -0.08, "r23": -0.06}, "electrons_parts_pm_per_V": {"r11": -0.03, "r33": -0.1, "r31": 0.01, "r62": -0.06, "r42": -0.07, "r13": 0.01}, "ions_parts_pm_per_V": {"r11": -0.38, "r33": -0.29, "r31": -0.21, "r62": -0.11, "r42": -0.1, "r13": -0.16}, "refractive_indices_for_light_polarised": {"at θ = 50° from z and φ = 180° from x": 1.631, "at θ = 40° from z and φ = 0° from x": 1.646, "along b": 1.657}}, "structure": {"cell": {"a": 14.981, "b": 5.745, "c": 7.605, "beta": 92.49}, "sites": [["Al", "2a", 0, 0, 0], ["Al", "2a", 0.0448, 0, 0.6464], ["Al", "2a", 0.1971, 0, 0.9845], ["Al", "2a", 0.309, 0, 0.4632], ["Al", "2a", 0.5414, 0, 0.643], ["Al", "4b", 0.1243, 0.2432, 0.3139], ["Al", "4b", 0.3637, 0.2472, 0.7969], ["Si", "2a", 0.4507, 0, 0.1424], ["Si", "2a", 0.6962, 0, 0.9706], ["B", "2a", 0.7701, 0, 0.5111], ["O", "2a", 0.0599, 0, 0.2047], ["O", "2a", 0.0966, 0, 0.8592], ["O", "2a", 0.197, 0, 0.3887], ["O", "2a", 0.2909, 0, 0.8582], ["O", "2a", 0.3799, 0, 0.2914], ["O", "2a", 0.4264, 0, 0.6912], ["O", "2a", 0.5539, 0, 0.2223], ["O", "2a", 0.6158, 0, 0.8258], ["O", "2a", 0.696, 0, 0.4016], ["O", "2a", 0.7934, 0, 0.8804], ["O", "2a", 0.9412, 0, 0.7556], ["O", "4b", 0.0603, 0.2471, 0.5225], ["O", "4b", 0.1942, 0.269, 0.0966], ["O", "4b", 0.308, 0.2905, 0.5681], ["O", "4b", 0.4374, 0.23, 0.0128]], "relaxed_in": "r²SCAN", "starting_structure": "a calculated one from the Materials Project"}, "ground_state": {"method": "r²SCAN", "program": "dft", "energy_above_hull_meV_per_atom": 12, "magnetic_order": "none"}, "notes_on_the_results": {"notes": ["The electrons' response keeps r²SCAN's own gap, which is about 5.7 eV on its k-mesh, though a mesh can miss the band edges. The cell is clamped, as above its acoustic resonances, so the part that a piezoelectric strain adds is left out.", "The product n³r is largest for about the same light and field as r.", "The ratio of n³r to the clamped permittivity along the field is largest for about the same light and field as r.", "The structure was relaxed with older ones. The vibrations and the Born charges have the older ones too."]}, "run_times": {"this_property": ["r²SCAN DFPT Γ-point phonons, permittivity and Born charges with their ground state (31 atoms, 36 k-points, further k-points of its own for the field's response): 85 s on 16 vCPUs (AMD EPYC).", "r²SCAN DFPT Raman tensors and χ⁽²⁾ with their ground state (31 atoms, 18 k-points, further k-points of its own for the field's response): 2.3 min on 16 vCPUs (Intel Xeon).", "Together these used 60 vCPU-minutes."]}}